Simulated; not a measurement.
{"formula": "Ca4SbI5", "space_group": "C2/m", "property": "spin–orbit splittings at the band edges", "method": {"name": "r²SCAN with spin–orbit coupling", "program": "dft", "known_error": "In our tests on 11 semiconductors with no atom heavier than tellurium, r²SCAN's split-off energies were typically 5% under the measured ones (in Carrier and Wei, arXiv:cond-mat/0403409), while its gaps are usually too narrow, and its spin splittings have had only one test against measurement (Sakano et al., arXiv:1205.3005)."}, "notes": ["The bands, and so the gap, were made self-consistent with spin–orbit coupling, with no atom moved.", "The crystal has an inversion, which with time reversal keeps every level twofold, so no band's spins are split.", "Coordinates of k are in the reciprocal axes of the conventional cell.", "The remaining notes are on the crystal's structure and ground state.", "The gap of a halide in r²SCAN+rVV10 is typically 25 to 35% too narrow, by our tests."], "caution": "Some of these results are doubtful; see the notes after them.", "structure": {"cell": {"a": 19.523, "b": 4.499, "c": 8.879, "beta": 104.1}, "sites": [["Ca", "4i", 0.1616, 0, 0.0948], ["Ca", "4i", 0.4963, 0, 0.7616], ["Sb", "2a", 0, 0, 0], ["I", "2c", 0, 0, 0.5], ["I", "4i", 0.3308, 0, 0.1599], ["I", "4i", 0.3296, 0, 0.6576]], "relaxed_in": "r²SCAN+rVV10", "starting_structure": "a calculated one from the Alexandria database"}, "values": {"r²SCAN_gap_without_the_coupling_eV": 1.79, "r²SCAN_gap_with_the_coupling_eV": 1.72, "valence_top_at": "Γ", "conduction_bottom_at": "zone-boundary point k = (1, 0, 0)", "valence_spin_splitting_meV": 0, "valence_spin_splitting_coefficient_α_eV_Å": 0, "conduction_spin_splitting_meV": 0, "conduction_spin_splitting_coefficient_α_eV_Å": 0}, "ground_state": {"method": "r²SCAN+rVV10", "program": "dft", "energy_above_hull_meV_per_atom": 6, "magnetic_order": "none"}, "notes_on_the_results": {"notes": ["Without the coupling, the valence edge at Γ has three levels within 715 meV. With it, the second pair of levels there lies 503 meV lower than the first, and the third 913 meV lower. The closest fit to one threefold level has a split-off energy of 464 meV. That doesn't count as a value, since levels so far apart may be unrelated, and fit by chance.", "Without the coupling, the conduction edge isn't a threefold level that lies clear of the other bands, so it gets no split-off energy."]}, "run_times": {"this_property": ["r²SCAN single point, 2 runs (10 atoms): 11 s (24 k-points) and 32 s (120 k-points) on 4 vCPUs (Intel Xeon).", "r²SCAN single point with band energies (10 atoms, 24 k-points, bands at 64 k-points): 12 s on 16 vCPUs (Intel Xeon).", "r²SCAN single point with band energies (10 atoms, 24 k-points, bands at 25 k-points): 24 s on 4 vCPUs (Intel Xeon).", "r²SCAN+SOC single point with band energies (10 atoms, 24 k-points, with a search for the band edges over many further k-points): 24 s on 16 vCPUs (Intel Xeon).", "Together these used 14 vCPU-minutes."]}}